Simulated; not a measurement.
{"step": "Ni(PF3)2* → Ni(PF3)* + PF3*", "face": "NiAl(110)", "about": "Part of a network of reactions for the thermal atomic layer deposition of NiAl on itself. The slab was cut from the crystal at rev-vdW-DF2's lattice (a = 2.881 Å), and is 6.2 Å thick, with its lowest 50% of atoms held and Al and Ni outermost. In rev-vdW-DF2 it had the lowest surface energy of 8 endings of 5 low-index faces that aren't polar, each in its smallest cell, at chemical potentials midway between those of the film's equilibria with its two neighbouring solids. In rev-vdW-DF2's tests of this slab with Cl, CO and an adatom, a finer k-mesh than the energies' moved an energy of adsorption by up to 0.02 eV (1.2%), a wider cell (where the site was the same) by 0.01 eV (1.1%), and more held layers by 0.04 eV (2.9%), where the percentages are of those energies' mean size.", "method": "Plane-wave PAW DFT in our DFT code. rev-vdW-DF2 made the structures and vibrations, from starts that learned potentials proposed, and r²SCAN+rVV10, optB88-vdW and RPBE are single points on those structures. optB88-vdW is close kin to rev-vdW-DF2, so their agreement shows little, and RPBE has no dispersion, so it binds large fragments too weakly. A star marks what is adsorbed. Each fragment is alone in its cell on a clean face, where a film that grows is crowded and rough. Energies are electronic, with no zero-point energy unless they say so. The slab is Al32Ni32, with its lowest 32 atoms held, in a cell of 0.94 nm² by 25 Å, with a dipole correction. Its k-mesh is 2×2 shifted for structures and 3×3 for energies, which are extrapolated from a Gaussian smearing of 0.2 eV. Each energy had a search for lower electronic states. rev-vdW-DF2's also tested for a magnet, and the other methods have spin only where it found one. Wavenumbers are with the slab held still, so by the reduced mass the stretch of a bond to one of its atoms is too low, by up to about half where that atom is much the lighter. Reactants and products are each at their lowest found, and apart, from runs that aren't among those timed here. Atoms count as bonded within 1.22 times the sum of their covalent radii plus 0.1 Å, and hollows of different stacking aren't told apart.", "search": "The learned potential PET-MAD began 18 scans and 40 guesses with the bonds half made, and refined the lowest, which it also tried at 24 other places. Another learned potential climbed from 32 copies of the lowest tops. DFT tried 2 of the lowest paths, and a lower one may exist. Moves between sites and conformers are taken to be faster than the step. One calculator jumped between all these structures, which is the likely cause of any warning on its trajectory's energy.", "known_errors": ["Against 15 barriers of small molecules on Ru, Rh, Ir and NiAl, derived from measurements (three are those of functionals that match molecular beams, one of them RPBE), the mean absolute error was 0.41 eV (46% of the mean size) in rev-vdW-DF2, 0.50 (55%) in r²SCAN+rVV10, 0.35 (39%) in optB88-vdW and 0.16 (18%) in RPBE. On average rev-vdW-DF2 put the 7 from the gas 0.56 eV (77%) too low, the 5 splittings on the surface 0.29 eV (31%) too low and the 3 recombinations 0.28 eV (22%) too high. In rev-vdW-DF2, 29 differences between them of over 0.2 eV (0.87 on average) were 58% off, and 86% had the right sign. So rev-vdW-DF2 missed our pass mark (0.2 eV and 25%, with differences under 50% off and 85% right in sign). RPBE met it. Trends between faces are barely tested. No measured case had a halogen, a precursor or a large ligand, or was on Mo or a silicide.", "In all 26 whole reactions that were checked against tabulated enthalpies (of metal halides, carbonyls and RuO₄), all four methods put the way from the gaseous precursor to the film too far uphill, by a mean 1.6 to 1.9 eV a molecule (47% to 57% of the mean size). Their spread doesn't show this error, and how it's shared among the steps is unknown.", "A random 162 steps were searched again on PET-MAD alone, about three times as hard and from another seed. In rev-vdW-DF2 its top was over 0.1 eV lower (about 14% of a typical barrier) in 24, and that much higher in 11. Only 10 of the lower ones were converged saddles that lead to the products, and those were at most 0.5 eV lower.", "As a test of the program alone, VASP made r²SCAN+rVV10 single points on the same structures for 1099 steps of smaller fragments without spin. Its barriers differed from our DFT code's by a mean 0.004 eV (0.6% of their mean size), and by at most 0.03."], "outcome": "The top is a saddle that was converged on DFT's forces, with a negative curvature along its mode. DFT relaxations from its two sides gave the structures before and after it. Those could stop at 0.05 eV/Å, so either may be a shelf and no true minimum.", "top_above_the_reactants_eV": {"rev-vdW-DF2": 0.54, "r²SCAN+rVV10": 0.54, "optB88-vdW": 0.54, "RPBE": 0.56, "range": "0.02 eV, 4% of their mean size (0.00 eV without RPBE)"}, "reaction_energy_eV": {"rev-vdW-DF2": 0.34, "r²SCAN+rVV10": 0.35, "optB88-vdW": 0.37, "RPBE": 0.26, "range": "0.11 eV, 33% of their mean size (0.03 eV without RPBE)", "signs": "agree"}, "rates": {"about": "By transition-state theory, at kT/h over the highest in free energy of the top and the two sides, with no tunnelling, diffusion or count of equivalent paths. Where two fragments meet, a constant is per site, and is to be multiplied by both coverages. The adsorbate's atoms vibrate harmonically on a rigid slab, with imaginary modes and those under 50 cm⁻¹ raised to that, which understates the entropy of what is loosely bound.", "°C": [200, 300, 400], "forward": {"rev-vdW-DF2_zero_point_change_to_the_top_eV": -0.02, "rev-vdW-DF2_prefactor_over_the_top_at_300_°C_per_s": "2.4e+12", "log10_rate_constant_per_s": {"rev-vdW-DF2": [6.8, 7.8, 8.5], "r²SCAN+rVV10": [6.8, 7.8, 8.5], "optB88-vdW": [6.8, 7.8, 8.5], "RPBE": [6.5, 7.6, 8.3], "range": [0.3, 0.2, 0.2], "range_without_RPBE": [0.0, 0.0, 0.0]}}, "backward": {"rev-vdW-DF2_zero_point_change_to_the_top_eV": -0.01, "rev-vdW-DF2_prefactor_over_the_top_at_300_°C_per_s": "1.3e+12", "log10_rate_constant_per_s": {"rev-vdW-DF2": [10.1, 10.5, 10.7], "r²SCAN+rVV10": [10.3, 10.6, 10.8], "optB88-vdW": [10.4, 10.7, 10.9], "RPBE": [9.0, 9.5, 9.9], "range": [1.4, 1.2, 1.0], "range_without_RPBE": [0.3, 0.2, 0.2]}}}, "in_rev-vdW-DF2": {"apart": {"Ni(PF3)2*": "Ni to 2 Al and 2 Ni", "Ni(PF3)*": "Ni to 2 Al and 2 Ni", "PF3*": "P to 1 Ni"}, "along_the_path": {"before": {"eV_against_the_top_on_the_structures_mesh": -0.55, "parting_Ni1–P3_Å": 2.08, "bonded": "Ni to 2 Al and 2 Ni"}, "top": {"eV_against_the_top_on_the_structures_mesh": 0.0, "parting_Ni1–P3_Å": 2.59, "bonded": "Ni to 2 Al and 2 Ni; P to 1 Ni"}, "after": {"eV_against_the_top_on_the_structures_mesh": -0.15, "parting_Ni1–P3_Å": 3.35, "bonded": "Ni to 2 Al and 1 Ni; P to 1 Ni"}}, "at_the_top": {"bonds_to_the_slab_Å": {"Ni1–Al(s)": [2.3, 2.82], "Ni1–Ni(s)": [2.32, 2.75], "P3–Ni(s)": [2.12]}, "own_bonds_Å": {"Ni1–P3": 2.59, "F2–P3": 1.62, "P3–F4": 1.59, "P3–F5": 1.6, "Ni1–P7": 2.07, "F6–P7": 1.58, "P7–F8": 1.58, "P7–F9": 1.58}, "bader_charge_e": -0.65, "bader_charges_e": {"Ni1": -0.42, "F2": -0.81, "P3": 2.19, "F4": -0.8, "F5": -0.8, "F6": -0.8, "P7": 2.36, "F8": -0.79, "F9": -0.8}, "work_function_eV": {"clean": 4.89, "with_it": 5.32}, "d_band_centre_of_the_bonded_atoms_when_clean_eV": -1.53, "largest_move_of_a_slab_atom_Å": 0.37, "wavenumbers_cm-1": "63i 25 36 41 45 72 77 108 132 153 174 179 190 216 296 312 342 347 366 474 492 702 755 787 812 823 837", "structure_Å": "Ni1 0.00 0.00 1.68; F2 -3.65 -1.76 2.70; P3 -2.17 -1.27 2.30; F4 -1.45 -2.32 3.26; F5 -2.25 -0.01 3.28; F6 2.57 0.03 3.49; P7 1.15 -0.63 3.28; F8 0.62 -0.47 4.77; F9 1.61 -2.14 3.37; Al(s) 2.09 1.05 0.11; Al(s) 0.59 -1.35 -0.07; Ni(s) -0.39 1.18 -0.27; Ni(s) -1.97 -1.22 0.19"}}, "run_times": ["a search for a fragment's poses with the learned potential PET-MAD (73 atoms): 743 s on 16 vCPUs (AMD EPYC).", "a search for a step's saddles with the learned potential PET-MAD (73 atoms): 1,360 s on 16 vCPUs (AMD EPYC).", "rev-vdW-DF2 search for a saddle and its ends in our DFT code, with the learned potential PET-MAD choosing the steps (73 atoms): 822 s on 16 vCPUs (AMD EPYC).", "rev-vdW-DF2 relaxation of a slab in our DFT code (64 atoms): 23 s on 16 vCPUs (AMD EPYC).", "rev-vdW-DF2 single point on a slab in our DFT code, with a search for lower electronic states, 3 runs (64 to 73 atoms): 12 to 254 s each on 16 vCPUs (AMD EPYC).", "r²SCAN+rVV10 single point on a slab in our DFT code, with a search for lower electronic states, 2 runs (64 to 73 atoms): 68 to 139 s each on 16 vCPUs (AMD EPYC).", "optB88-vdW single point on a slab in our DFT code, with a search for lower electronic states, 2 runs (64 to 73 atoms): 25 to 41 s each on 16 vCPUs (AMD EPYC).", "RPBE single point on a slab in our DFT code, with a search for lower electronic states, 2 runs (64 to 73 atoms): 17 to 30 s each on 16 vCPUs (AMD EPYC).", "searches for saddles and their ends with a learned potential, and not DFT (73 atoms): 11 s on one shared H100.", "rev-vdW-DF2 force constants of an adsorbate by finite differences in our DFT code, 2 runs (73 atoms): 298 to 408 s each on 16 vCPUs (AMD EPYC)."]}